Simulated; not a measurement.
{"material": "amorphous SiO₂/largely crystalline HfO₂ with an oxide layer of 50% Nb and 50% Tm", "family": "dipole layers between amorphous silica and largely crystalline hafnia", "design": {"dopant": "Tm", "codopant": "Nb", "share": 50}, "added_cations_1e14_per_cm2": {"Nb": 3.63, "Tm": 3.63}, "method": "Learned potentials made this structure. NEP89 quenched the two films, and PET-MAD relaxed them, and then, with every mass set to 25 u, melted the middle of the stack at 5000 K, held it at 3200 K for 4.5 ps, cooled it to 1400 K in 9 ps and then to 100 K, and relaxed it. r²SCAN in our DFT code at 500 eV (PAW, Γ point, dipole correction) then relaxed it for up to 12 steps, towards 0.12 eV/Å. Atoms tagged 0 stayed where the potentials put them, and those tagged 2 moved as one body. The undoped stacks' and crystalline oxides' values were calculated beforehand in our DFT code, with the same PAW files. A threshold shift is the vacuum step of a blank, which is the same stack with a layer of HfO₂, less this stack's. The learned potential is poor for open 4f shells, so it melted Lu in place of Tm, and only the DFT relaxation tells the two apart. There Tm is trivalent, with its 4f electrons held in the core, so their levels are left out of the gap.", "check_against_measurements": "This method missed its check: for six elements, differences between mean shifts were 0.32 V off, where 0.25 was allowed and predicting no change gives 0.44. That supports a large change's direction, and not its size. The other quantities are unchecked. No measured shift was compared for Nb. No measured shift was compared for Tm.", "limits": "There is no silicon channel, gate metal or fixed charge, and the layer was put at the interface by hand. The potentials have no explicit long-range electrostatics. PET-MAD's energies favour large dipoles more than r²SCAN's do, so it probably exaggerates differences between layers. The slab's free faces can set its gap. The melt's height is fixed by an assumed volume for each oxide, which the added thickness mostly repeats.", "note": "This is one small glass. Its step scatters from glass to glass by 0.6 to 1.2 V, depending on the layer, so only the mean of many is a prediction. A state's shares are as our DFT code divides it among the atoms, and another division would give other shares.", "caution": "Some of these results are doubtful; see the notes after them.", "zero_of_the_shifts": "The blank only adds HfO₂ to HfO₂, which should shift nothing, yet its vacuum step lies 0.26 ± 0.05 V from that of the stack with no layer, for an unknown cause. So the zero of these shifts is unsure by about that much, and those from the blank were mostly more negative than the measured ones. This layer's mean shift is negative from the blank and positive from the stack with no layer, so the calculation doesn't show which way it moves a threshold.", "threshold_shift_of_all_cells_V": {"mean": -0.153, "standard_error": 0.073, "cells": 128, "mean_from_the_stack_with_no_layer": 0.112}, "r2SCAN": {"vacuum_step_hafnia_less_silica_eV": -1.576, "slab_gap_eV": 3.695, "highest_filled_state_shares": {"Si": 0.0, "O": 0.95, "Hf": 0.05, "Nb": 0.0, "Tm": 0.0}, "lowest_empty_state_shares": {"Si": 0.01, "O": 0.32, "Hf": 0.01, "Nb": 0.62, "Tm": 0.04}, "threshold_shift_V": -0.506, "largest_force_left_eV_per_angstrom": 0.079, "dopants": {"Nb": {"effective_coordination_number": 4.23, "oxygen_bond_angstrom": 1.891, "share_of_its_oxygens_on_Si": 0.17, "share_of_its_oxygens_on_Hf": 0.44}, "Tm": {"effective_coordination_number": 5.47, "oxygen_bond_angstrom": 2.211, "share_of_its_oxygens_on_Si": 0.18, "share_of_its_oxygens_on_Hf": 0.47}}, "Si_O_Si_bridges": 45, "oxygens_on_one_Si": 6, "O_O_bonds": 0}, "structure_from_the_learned_potentials": {"cell_angstrom": [10.5, 10.5, 30.0], "elements": "Si Si Si O O Si O Si O O O O O Si O Si O Si O O O Si O O Si O O O O O Si Si Si O Si Si O Si O O O O Si O Si O O O O O Si Si O O O Si Si O O O Si O O Si O O O O O O O O Hf O O O Hf O O O O O O O O O O O Hf Hf O O O O Hf O Hf Hf Hf Hf Hf O O O O Hf O Hf O Hf Hf O O O O Hf O O Hf O Hf Hf Hf O O Hf Hf O Hf Hf O O O O Hf O O O O O O O O O O O O Nb O O Tm Tm Tm O O O O O O Nb O Nb O O O Tm O Nb", "tags": "100000100111101010100010000011111100110000011010001111111110111101101000122212212212222111111221112121211212122211211122211221112212212111221221111111111111111111111111", "positions_angstrom": [[4.207, 6.561, 12.18], [4.351, 6.326, 9.082], [2.448, 8.462, 8.233], [2.838, 4.144, 6.393], [7.627, 9.33, 5.535], [5.653, 1.527, 7.982], [5.172, 0.72, 9.265], [7.677, 0.293, 6.23], [6.146, 0.677, 6.663], [1.948, 3.631, 15.19], [7.945, 8.067, 12.661], [3.844, 6.33, 10.614], [3.614, 7.933, 12.79], [7.079, 5.138, 6.335], [7.427, 9.865, 10.886], [1.261, 4.443, 6.643], [1.619, 3.672, 10.657], [0.442, 7.311, 6.584], [3.889, 9.844, 11.144], [1.574, 8.473, 6.85], [0.241, 3.421, 5.842], [9.214, 2.897, 6.158], [0.122, 4.312, 12.884], [8.537, 1.519, 5.499], [8.112, 7.9, 6.165], [5.745, 7.101, 8.924], [7.882, 7.853, 7.786], [10.353, 6.924, 8.034], [9.59, 3.997, 10.454], [9.724, 10.087, 11.966], [0.148, 7.504, 9.521], [9.015, 10.009, 10.535], [7.433, 6.667, 11.922], [0.451, 6.121, 10.334], [7.291, 6.694, 8.775], [4.309, 4.074, 7.072], [6.241, 0.732, 16.75], [7.216, 9.581, 12.478], [3.362, 9.729, 8.581], [4.557, 2.524, 7.384], [8.149, 4.062, 5.774], [8.451, 0.153, 7.647], [8.473, 1.536, 8.516], [9.536, 8.614, 9.902], [3.761, 0.209, 9.823], [7.405, 5.312, 7.927], [1.493, 8.382, 9.533], [3.285, 7.091, 8.147], [7.002, 2.208, 8.586], [9.685, 7.836, 5.731], [4.14, 9.469, 12.698], [9.202, 4.119, 12.05], [7.789, 6.651, 10.308], [3.345, 5.487, 13.059], [8.389, 2.814, 12.539], [8.381, 1.76, 13.804], [0.233, 0.324, 12.995], [9.211, 0.963, 9.839], [9.954, 1.373, 13.994], [4.376, 4.826, 8.506], [2.166, 2.329, 11.409], [5.848, 6.44, 12.239], [1.142, 1.221, 12.01], [0.529, 4.537, 9.841], [0.984, 4.418, 8.262], [2.903, 1.534, 10.184], [3.629, 0.038, 13.734], [9.368, 2.627, 7.756], [0.162, 9.676, 18.924], [7.318, 6.586, 5.601], [1.026, 5.926, 6.005], [5.529, 4.662, 6.146], [1.522, 9.888, 20.458], [3.847, 6.313, 22.679], [6.334, 1.067, 24.438], [3.847, 9.813, 22.68], [6.543, 2.731, 20.247], [6.377, 6.314, 22.481], [1.13, 6.309, 22.502], [0.03, 4.572, 20.816], [6.334, 4.565, 24.435], [3.535, 1.059, 24.498], [8.062, 6.256, 18.727], [8.774, 8.061, 24.501], [1.089, 4.56, 24.458], [6.334, 8.07, 24.431], [9.104, 2.806, 22.686], [2.888, 2.898, 12.744], [6.498, 9.876, 20.354], [4.053, 8.024, 19.139], [5.196, 8.078, 20.842], [5.432, 3.201, 18.566], [5.229, 4.518, 20.798], [6.376, 9.82, 22.477], [2.386, 6.31, 24.081], [5.217, 6.309, 18.898], [1.471, 6.334, 20.477], [9.305, 4.474, 19.111], [10.222, 1.058, 22.981], [4.0, 4.589, 19.087], [7.627, 9.811, 24.066], [10.21, 4.606, 17.193], [1.131, 9.811, 22.5], [10.406, 0.921, 17.238], [8.079, 2.716, 18.58], [2.386, 2.809, 24.081], [2.639, 4.635, 20.646], [10.219, 4.558, 22.984], [7.739, 4.48, 20.488], [7.627, 6.311, 24.068], [2.386, 9.81, 24.082], [9.103, 9.809, 22.684], [0.011, 8.045, 20.888], [5.329, 1.049, 20.806], [6.379, 2.809, 22.478], [1.56, 2.85, 20.394], [0.089, 6.357, 19.045], [2.682, 9.563, 18.501], [7.627, 2.808, 24.067], [3.534, 8.06, 24.498], [4.965, 4.563, 22.962], [6.457, 2.815, 16.586], [6.649, 6.244, 20.356], [1.131, 2.805, 22.499], [3.85, 2.812, 22.682], [9.299, 8.003, 19.216], [9.35, 1.055, 19.122], [9.48, 7.548, 17.094], [4.964, 8.064, 22.96], [4.966, 1.063, 22.961], [1.068, 6.218, 14.803], [1.09, 8.062, 24.458], [8.773, 4.558, 24.499], [4.89, 2.926, 15.55], [10.22, 8.061, 22.983], [2.47, 3.386, 18.442], [10.457, 0.948, 20.836], [7.777, 0.998, 20.42], [1.09, 1.062, 24.458], [8.776, 1.057, 24.5], [2.704, 6.37, 18.523], [9.104, 6.31, 22.689], [3.533, 4.562, 24.496], [2.59, 8.074, 20.59], [8.307, 5.414, 12.418], [7.608, 0.388, 13.353], [7.723, 8.072, 20.487], [1.715, 4.809, 13.776], [2.301, 1.04, 16.317], [7.017, 4.783, 16.627], [9.931, 8.301, 14.901], [0.929, 6.372, 17.039], [3.409, 1.898, 14.591], [8.554, 6.569, 14.934], [5.53, 9.331, 18.631], [6.446, 7.788, 16.564], [5.727, 9.273, 12.891], [7.796, 2.404, 15.138], [0.732, 9.638, 13.921], [7.794, 6.439, 16.548], [0.052, 2.751, 19.044], [7.037, 9.627, 16.94], [8.355, 9.58, 15.692], [1.177, 8.558, 16.331], [2.47, 1.109, 20.374], [0.965, 2.837, 16.981], [8.126, 9.786, 18.546], [1.417, 10.158, 17.193]]}, "structure_after_r2SCAN": {"cell_angstrom": [10.5, 10.5, 30.0], "elements": "Si Si Si O O Si O Si O O O O O Si O Si O Si O O O Si O O Si O O O O O Si Si Si O Si Si O Si O O O O Si O Si O O O O O Si Si O O O Si Si O O O Si O O Si O O O O O O O O Hf O O O Hf O O O O O O O O O O O Hf Hf O O O O Hf O Hf Hf Hf Hf Hf O O O O Hf O Hf O Hf Hf O O O O Hf O O Hf O Hf Hf Hf O O Hf Hf O Hf Hf O O O O Hf O O O O O O O O O O O O Nb O O Tm Tm Tm O O O O O O Nb O Nb O O O Tm O Nb", "tags": "100000100111101010100010000011111100110000011010001111111110111101101000122212212212222111111221112121211212122211211122211221112212212111221221111111111111111111111111", "positions_angstrom": [[4.309, 6.433, 12.168], [4.351, 6.326, 9.082], [2.448, 8.462, 8.233], [2.838, 4.144, 6.393], [7.627, 9.33, 5.535], [5.653, 1.527, 7.982], [5.307, 0.585, 9.213], [7.677, 0.293, 6.23], [6.146, 0.677, 6.663], [2.253, 3.482, 15.221], [8.061, 7.87, 12.668], [3.871, 6.292, 10.619], [3.755, 7.79, 12.842], [7.079, 5.138, 6.335], [7.472, 9.752, 10.964], [1.261, 4.443, 6.643], [1.696, 3.529, 10.594], [0.442, 7.311, 6.584], [4.146, 9.584, 11.057], [1.574, 8.473, 6.85], [0.241, 3.421, 5.842], [9.214, 2.897, 6.158], [0.239, 4.151, 12.87], [8.537, 1.519, 5.499], [8.112, 7.9, 6.165], [5.745, 7.101, 8.924], [7.882, 7.853, 7.786], [10.353, 6.924, 8.034], [9.675, 3.854, 10.46], [9.802, 9.972, 11.909], [0.169, 7.448, 9.528], [9.027, 9.944, 10.515], [7.522, 6.501, 11.897], [0.478, 6.046, 10.33], [7.291, 6.694, 8.775], [4.309, 4.074, 7.072], [6.665, 0.312, 16.684], [7.37, 9.403, 12.553], [3.362, 9.729, 8.581], [4.557, 2.524, 7.384], [8.149, 4.062, 5.774], [8.451, 0.153, 7.647], [8.473, 1.536, 8.516], [9.539, 8.555, 9.862], [3.931, 0.081, 9.836], [7.405, 5.312, 7.927], [1.509, 8.338, 9.545], [3.285, 7.091, 8.147], [7.002, 2.208, 8.586], [9.685, 7.836, 5.731], [4.307, 9.308, 12.649], [9.309, 3.936, 12.062], [7.834, 6.576, 10.286], [3.498, 5.302, 13.017], [8.601, 2.589, 12.6], [8.712, 1.5, 13.831], [0.459, 0.057, 12.867], [9.172, 0.92, 9.846], [10.294, 1.104, 13.943], [4.376, 4.826, 8.506], [2.251, 2.192, 11.363], [5.936, 6.292, 12.215], [1.281, 0.985, 11.823], [0.581, 4.454, 9.844], [0.984, 4.418, 8.262], [3.197, 1.456, 10.274], [3.705, -0.043, 13.538], [9.368, 2.627, 7.756], [0.635, 9.202, 18.81], [7.318, 6.586, 5.601], [1.026, 5.926, 6.005], [5.529, 4.662, 6.146], [1.984, 9.414, 20.356], [4.328, 5.824, 22.58], [6.816, 0.577, 24.34], [4.328, 9.323, 22.582], [6.982, 2.252, 20.167], [6.858, 5.824, 22.383], [1.611, 5.82, 22.404], [0.487, 4.108, 20.719], [6.815, 4.075, 24.337], [4.016, 0.57, 24.4], [8.509, 5.815, 18.666], [9.255, 7.571, 24.403], [1.57, 4.07, 24.36], [6.815, 7.58, 24.333], [9.585, 2.317, 22.588], [2.855, 2.768, 12.762], [6.961, 9.396, 20.258], [4.512, 7.553, 19.032], [5.66, 7.592, 20.738], [5.833, 2.715, 18.502], [5.678, 4.036, 20.706], [6.857, 9.33, 22.379], [2.867, 5.821, 23.983], [5.655, 5.828, 18.812], [1.925, 5.867, 20.373], [9.718, 4.025, 19.039], [10.703, 0.568, 22.883], [4.426, 4.125, 19.007], [8.108, 9.322, 23.968], [10.551, 4.192, 17.103], [1.612, 9.322, 22.402], [10.805, 0.459, 17.161], [8.49, 2.25, 18.528], [2.867, 2.319, 23.983], [3.093, 4.16, 20.573], [10.7, 4.068, 22.886], [8.18, 4.019, 20.413], [8.108, 5.821, 23.97], [2.867, 9.321, 23.984], [9.584, 9.319, 22.586], [0.477, 7.573, 20.784], [5.785, 0.566, 20.716], [6.86, 2.32, 22.38], [1.994, 2.388, 20.285], [0.538, 5.894, 18.946], [3.138, 9.09, 18.367], [8.108, 2.318, 23.969], [4.015, 7.571, 24.399], [5.446, 4.073, 22.864], [6.828, 2.403, 16.572], [7.094, 5.786, 20.262], [1.612, 2.315, 22.401], [4.331, 2.322, 22.584], [9.75, 7.544, 19.118], [9.777, 0.587, 19.044], [9.929, 7.076, 16.99], [5.445, 7.575, 22.862], [5.448, 0.573, 22.863], [1.271, 5.972, 14.691], [1.571, 7.572, 24.36], [9.254, 4.068, 24.401], [5.3, 2.605, 15.476], [10.701, 7.571, 22.885], [2.853, 2.96, 18.351], [10.916, 0.458, 20.735], [8.229, 0.519, 20.35], [1.572, 0.572, 24.36], [9.258, 0.567, 24.402], [3.14, 5.901, 18.426], [9.585, 5.82, 22.591], [4.014, 4.072, 24.398], [3.055, 7.604, 20.483], [8.342, 5.195, 12.352], [7.834, 0.171, 13.455], [8.191, 7.611, 20.406], [1.905, 4.523, 13.7], [2.675, 0.69, 16.229], [7.431, 4.357, 16.632], [10.348, 7.858, 14.758], [1.354, 5.912, 16.93], [3.681, 1.734, 14.564], [8.898, 6.152, 14.818], [5.974, 8.872, 18.542], [6.89, 7.344, 16.51], [5.871, 9.15, 13.008], [8.271, 2.11, 15.228], [0.972, 9.287, 13.667], [8.23, 5.992, 16.466], [0.456, 2.296, 18.959], [7.453, 9.193, 16.855], [8.769, 9.147, 15.617], [1.587, 8.192, 16.177], [2.909, 0.647, 20.24], [1.294, 2.404, 16.907], [8.566, 9.324, 18.462], [1.853, 9.733, 17.105]]}, "notes_on_the_results": {"known_limit": "Where our DFT code holds a lanthanide's 4f shell in the core, it uses pslibrary's PAW files with an added f projector. That projector was set by agreement with VASP, so a repeat in VASP isn't wholly independent. "}, "run_times": ["melt and quench of 2 cells with the learned potential PET-MAD, 64 runs (168 atoms): 2,195 to 6,364 s each on 4 vCPUs (AMD EPYC, Intel Xeon).", "r²SCAN relaxation in our DFT code, 128 runs (168 atoms): 156 to 834 s each on 16 vCPUs (AMD EPYC, Intel Xeon).", "HSE06 single point in our DFT code, 4 runs (168 atoms): 662 to 961 s each on 16 vCPUs (AMD EPYC)."]}